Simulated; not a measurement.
{"formula": "Li2In2SiSe6", "space_group": "Cc", "property": "relaxed structure and ground state", "method": {"name": "AM05", "program": "VASP 6.6.1", "in_general": "The crystal is relaxed with density functional theory in VASP, a plane-wave PAW code, using AM05, a GGA functional, with spin. DFT starts from a learned potential's guess (PET-MAD or PET-OMat) where that lies near the starting structure, and from the starting structure too where the guess goes far. A few collinear magnetic orders are tried wherever a moment survives, and the relaxation keeps the starting symmetry unless such an order lowers it. All this is at 0 K, for perfectly ordered crystals, without zero-point energy, spin–orbit coupling, a Hubbard U or long-range dispersion forces. VASP gives the energies, forces and stresses, and our own optimiser moves the atoms and the cell, with the stress corrected for the finite cutoff."}, "values": {"volume_Å3_per_atom": 25.69, "density_g_per_cm3": 4.38, "formation_energy_eV_per_atom": -0.743, "band_gap_eV": 1.58, "least_direct_gap_eV": 1.58, "magnetic_order": "none"}, "structure": {"cell": {"a": 12.712, "b": 7.466, "c": 12.652, "beta": 109.74}, "sites": [["Li", "4a", 0, 0.102, 0], ["Li", "4a", 0.2106, 0.3027, 0.6651], ["In", "4a", 0.0207, 0.4064, 0.3116], ["In", "4a", 0.3449, 0.0675, 0.0087], ["Si", "4a", 0.2747, 0.2283, 0.2515], ["Se", "4a", 0.0168, 0.2554, 0.4954], ["Se", "4a", 0.199, 0.2601, 0.0627], ["Se", "4a", 0.2053, 0.0224, 0.803], ["Se", "4a", 0.2295, 0.4743, 0.3338], ["Se", "4a", 0.3961, 0.2311, 0.6214], ["Se", "4a", 0.4635, 0.2467, 0.303]], "relaxed_in": "AM05", "starting_structure": "a measured one from the Crystallography Open Database", "before_relaxation": {"space_group": "Cc", "cell": {"a": 12.621, "b": 7.379, "c": 12.58, "beta": 109.7}, "sites": [["Li", "4a", 0, 0.099, 0], ["Li", "4a", 0.2094, 0.312, 0.6569], ["In", "4a", 0.0208, 0.4053, 0.3112], ["In", "4a", 0.3433, 0.0672, 0.0079], ["Si", "4a", 0.2745, 0.2318, 0.2524], ["Se", "4a", 0.0157, 0.2563, 0.4948], ["Se", "4a", 0.1995, 0.2632, 0.0634], ["Se", "4a", 0.2034, 0.0186, 0.8032], ["Se", "4a", 0.2287, 0.4793, 0.3331], ["Se", "4a", 0.3962, 0.2323, 0.6213], ["Se", "4a", 0.4631, 0.2473, 0.3029]]}}, "measured": ["Measured at an unlisted temperature: a = 12.621 Å, b = 7.379 Å, c = 12.580 Å and β = 109.70° (Yin et al., Inorganic Chemistry, 2012; COD 4329225). The relaxed volume is 2.5% larger. In the measured cell, the relaxed fractional coordinates put every atom within 0.12 Å of its measured place."], "notes_on_the_results": {"notes": ["Relaxed Li₂In₂SiSe₆: space group Cc, 22 atoms in the primitive cell, 25.69 Å³ per atom, 4.38 g/cm³", "Neighbours: Li1 has 4 Se at 2.63 to 2.68 Å [LiSe₄, with angles of 86 to 123°]. Li2 has 4 Se (2 at 2.65, 1 at 2.69 and 1 at 2.74 Å) [LiSe₄, with angles of 89 to 122°]. In1 and In2 have 4 Se at 2.60 to 2.63 Å [InSe₄ tetrahedron, angles 92 to 118°]. Si has 4 Se (1 at 2.26, 2 at 2.27 and 1 at 2.28 Å) [SiSe₄ tetrahedron, angles 103 to 116°]. Se1 and Se5 have 2 In at 2.60 to 2.61 Å and 2 Li at 2.65 to 2.69 Å. Se2, Se3, Se4 and Se6 have 1 Si at 2.26 to 2.28 Å, 1 In at 2.61 to 2.63 Å and 1 Li at 2.63 to 2.74 Å. The shortest Li–Si distance is 3.68 Å, In–Si 3.68 Å and In–In 3.88 Å.", "DFT ends in this structure both from the starting structure and from a learned potential's guess.", "Formation energy: −0.743 eV per atom, from bcc Li (space group Im-3m), tetragonal In (space group I4/mmm), Si (space group Fd-3m) and trigonal Se (space group P3_121).", "Magnetism: no moments survive from a start with parallel spins.", "Band gap (AM05): 1.58 eV, direct, at Γ."]}, "run_times": {"this_calculation": ["The learned potential PET-MAD, first guess at the structure, which DFT may not use (22 atoms): 19 s on 4 vCPUs (AMD EPYC).", "VASP, AM05 single point, 3 runs (22 atoms): from 81 s (15 k-points, spin-polarised, light settings) to 1.9 min (32 k-points) on 32 vCPUs, summing to 4.8 min.", "The learned potential PET-OMat, finite-difference Hessian to precondition DFT's relaxation, 2 runs (22 atoms): 17 s each on 4 vCPUs (AMD EPYC).", "VASP, AM05 relaxation, 2 runs (22 atoms): 2.3 min (9 k-points, 4 steps) and 2.5 min (15 k-points, 3 steps) on 32 vCPUs (AMD EPYC).", "VASP, AM05 single point with band energies (22 atoms, 18 k-points, bands at 57 k-points): 8.8 min on 32 vCPUs (AMD EPYC).", "Together these used 9.9 vCPU-hours."]}}